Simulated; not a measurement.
{"formula": "Y6CoNi", "space_group": "Pmc2_1", "property": "plasma frequency and Fermi velocity", "method": {"name": "r²SCAN", "program": "The DFT code and BoltzTraP2 26.3.1", "known_error": "In our tests on 28 metals, its plasma frequencies missed the measured ones by 13% in the median and were mostly too high, most of all in the magnets Fe and FeSn, at 1.7 and 2.6 times the measured."}, "notes": ["BoltzTraP2 interpolated the bands from 1540 irreducible k-points. The sums over the Fermi surface are at 300 K, without spin–orbit coupling. The plasma frequency is Drude's, unscreened. All electrons are taken to have one mean free path λ, which isn't calculated. Correlations that make electrons heavier are left out.", "These are the figures of the magnetic order that is given, and can change much with that order.", "The remaining notes are on the crystal's structure and ground state.", "r²SCAN puts the magnetic metals Cr, Fe and Co too low in energy beside many of their compounds, so one that has been made can seem unstable, most of all where that element is among its competing phases.", "r²SCAN can give a metal moments that are too large, or that the real one lacks, and can choose the wrong order."], "structure": {"cell": {"a": 9.695, "b": 6.326, "c": 6.875}, "sites": [["Y", "2a", 0, 0.1078, 0], ["Y", "2b", 0.5, 0.3934, 0.0826], ["Y", "4c", 0.1785, 0.4314, 0.3735], ["Y", "4c", 0.3154, 0.0721, 0.716], ["Co", "2a", 0, 0.2935, 0.6583], ["Ni", "2b", 0.5, 0.191, 0.4308]], "relaxed_in": "r²SCAN", "starting_structure": "a calculated one from the Materials Project"}, "values": {"plasma_frequency_eV": 1.27, "rms_fermi_velocity_1e5_m_per_s": 1.43, "resistivity_times_mean_free_path_1e-16_ohm_m2": 48.8, "lowest_plasma_frequency_eV": 1.11, "highest_plasma_frequency_eV": 1.4, "resistivity_times_mean_free_path_along_best_axis_1e-16_ohm_m2": 40.1, "resistivity_times_mean_free_path_along_worst_axis_1e-16_ohm_m2": 66.9, "spin_polarisation_of_current_percent": 3}, "ground_state": {"method": "r²SCAN", "program": "dft", "energy_above_hull_meV_per_atom": 17, "magnetic_order": "ferromagnetic"}, "notes_on_the_results": {"notes": ["The plasma frequency is 1.40 eV along c, 1.30 along b and 1.11 along a, with a root mean square of 1.27.", "The resistivity times λ is 40.1 × 10⁻¹⁶ Ω m² along c, 46.2 along b and 66.9 along a, with a harmonic mean of 48.8.", "The mean plasma frequency is 0.91 eV for the majority spin and 0.89 eV for the minority spin, which add in squares. In these sums the two spins have 0.58 and 0.22 states per eV and atom, with root-mean-square velocities of 1.20 and 1.90 × 10⁵ m/s. With one relaxation time, the current's spin polarisation is 3%, in favour of the majority spin."]}, "run_times": {"this_property": ["r²SCAN single point with band energies, 13 runs (16 atoms, 240 k-points, spin-polarised): from 2.4 min (bands at 42 k-points) to 4.5 min (bands at 320 k-points) on 16 vCPUs (AMD EPYC), summing to 46 min.", "BoltzTraP2, band interpolation and Boltzmann transport, 5 runs (16 atoms): from 4 s (22 bands, 42 irreducible k-points) to 31 s (24 bands, 1,540 irreducible k-points) on 4 vCPUs (AMD EPYC), summing to 57 s.", "Together these used 12 vCPU-hours."]}}